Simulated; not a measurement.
{"formula": "LaAmCl4", "space_group": "C2/c", "property": "magnetic ground state among collinear orders", "method": {"name": "r²SCAN+rVV10", "program": "dft", "known_error": "On compounds of Ce, Yb and the actinides in our tests, it told rightly whether a magnet has a net moment or is an antiferromagnet in 29 of 41, and gave moments to 30 of 43 that have no magnetic order."}, "notes": ["The moments are spins alone, and a site's is that within a sphere whose radius is about 0.4 of its atom's shortest bond.", "The values with spin–orbit coupling rest on a further run, with no atom moved and the spins started along c. All the others leave it out.", "Nearly all the compounds of Am from which the hull is built are copies of like elements' compounds, so a missing competing phase is likelier than usual.", "In our tests against measurement, r²SCAN bound trivalent americium too weakly, by about 0.8 eV for each Am atom, and tetravalent by 0.4. So it can make americium divalent where it really isn't.", "r²SCAN puts the filled 5f levels of americium too high and the empty ones too low, so the real gap may be much wider than r²SCAN's, as it was by 1.5 to 2 eV in our tests of three dioxides.", "The ground state's two gaps alone don't show whether spin–orbit coupling has inverted the bands."], "caution": "Some of these results are doubtful; see the notes after them.", "structure": {"cell": {"a": 9.118, "b": 12.737, "c": 6.856, "beta": 126.1}, "sites": [["La", "4e", 0, 0.0065, 0.25], ["Am", "4e", 0, 0.6339, 0.25], ["Cl", "8f", 0.1208, 0.1806, 0.0773], ["Cl", "8f", 0.1899, 0.4402, 0.2524]], "relaxed_in": "r²SCAN+rVV10", "starting_structure": "a guess, made by putting other elements into another crystal's structure, with its cell estimated from like compounds, by learned potentials and a fit to DFT's volumes"}, "values": {"magnetic_order": "antiferromagnetic", "kind_of_order_is_decided_in_this_method": true, "net_moment_μB_per_formula_unit": 0.0, "site_moments_μB": {"Am": [6.59, -6.59]}, "with_spin_orbit": {"sizes_of_spin_moments_μB": {"Am": 6.42}}, "without_it_on_the_same_k_points": {"sizes_of_spin_moments_μB": {"Am": 6.59}}, "list_of_orders": [{"order": "the ground state's order (spins opposed in half of the Am–Am pairs at 4.78 Å and all at 4.84 Å)", "energy_meV_per_magnetic_atom": -12.3}, {"order": "spins opposed in all of the Am–Am pairs at 4.78 Å and none at 4.84 Å", "energy_meV_per_magnetic_atom": -0.1}, {"order": "parallel spins", "energy_meV_per_magnetic_atom": 0}, {"order": "spins opposed in all of the Am–Am pairs at 4.78 Å and half at 4.84 Å", "energy_meV_per_magnetic_atom": 1.6}]}, "ground_state": {"method": "r²SCAN+rVV10", "program": "dft", "energy_above_hull_meV_per_atom": 18}, "notes_on_the_results": {"notes": ["By their coarse meshes of k-points, the list's energies can be several meV off.", "Spins are opposed in half of the Am–Am pairs at 4.78 Å and in all at 4.84 Å. The spins form (110) layers 1.7 to 4.7 Å apart, two up and two down.", "This is the lowest state found from nine collinear starts. The list's distances and energies, per Am, are from rougher runs with fewer k-points, on the structure relaxed from parallel spins. With the full k-points, and relaxed only where that promised a gain, this state lies 9.1 meV per Am below parallel spins. Relaxing this order promised next to no gain, so its structure is the one to which the parallel start relaxed. The list leaves out further states, from +1.7 up. In the list, the states at 0 and +1.6 are metals."]}}